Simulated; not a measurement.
{"fragment": "Ir(CH2CHCH2)", "formula": "IrC3H5", "covered_by": "Cl*, 4 in the cell, or 2.5 a nm²", "face": "IrSi(011)", "about": "Part of a network of reactions for the thermal atomic layer deposition of IrSi on itself. The slab was cut from the crystal at rev-vdW-DF2's lattice (a = 5.556, b = 3.295, c = 6.265 Å), and is 7.4 Å thick, with its lowest 50% of atoms held and Si outermost. In rev-vdW-DF2 it had the lowest surface energy, by only 1 to 3%, of 38 endings of 9 low-index faces that aren't polar, each in its smallest cell, at chemical potentials midway between those of the film's equilibria with its two neighbouring solids. In rev-vdW-DF2's tests of this slab with Cl, CO and an adatom, a finer k-mesh than the energies' moved an energy of adsorption by up to 0.03 eV (1.6%), and more held layers by 0.07 eV (4.1%), where the percentages are of those energies' mean size.", "method": "Plane-wave PAW DFT in our DFT code. rev-vdW-DF2 made the structures and vibrations, from starts that learned potentials proposed, and r²SCAN+rVV10, optB88-vdW and RPBE are single points on those structures. optB88-vdW is close kin to rev-vdW-DF2, so their agreement shows little. RPBE has no dispersion, so it binds large fragments too weakly, to the slab and to each other. A star marks what is adsorbed. Energies are electronic, with no zero-point energy unless they say so. PET-MAD ran with D3 dispersion. The slab is Ir48Si48, with its lowest 48 atoms held, in a cell of 1.57 nm² by 25 Å, with a dipole correction. Its k-mesh is 2×2 shifted for structures and 2×2 shifted for energies, which are extrapolated from a Gaussian smearing of 0.2 eV. Each energy had a search for lower electronic states. rev-vdW-DF2's also tested for a magnet, and the other methods have spin only where it found one. In a bond or a structure the slab's atoms are marked (s) and the layer's (l), and z is from the slab's highest atom under the layer alone. Atoms count as bonded within 1.22 times the sum of their covalent radii plus 0.1 Å, and hollows of different stacking aren't told apart. Wavenumbers are with the slab held still, so by the reduced mass the stretch of a bond to one of its atoms is too low, by up to about half where that atom is much the lighter. The layer is held still too, so the stretch of a heavy atom's bond to one of its light atoms can be several times too low. The layer's copies are spectators, and whatever the equation names is added to them. Every structure has that same count, which stay whole on the slab but are arranged anew, and its energy is taken against the layer alone, as its own search arranged it, which needn't be the lowest way. What is added can squeeze the spectators into the rest of a small cell, which can cost more than on a wide face at this coverage. Only a metal atom that is added, bare or in a complex, may bond to spectators, and not if one of its ligands is their like. Any other bond to one counts as another species, and so as another step. Whether such a layer would form, or last at a process's temperature, isn't tested here.", "the_layer_alone_in_rev-vdW-DF2": {"copies_by_their_bonds": {"Cl to 1 Si": 4}}, "known_errors": ["Against 9 binding energies of H, O and small molecules on Ru, Rh and Ir, derived from measurements, the mean absolute error was 0.33 eV (29% of the mean size) in rev-vdW-DF2, 0.49 (43%) in r²SCAN+rVV10, 0.33 (29%) in optB88-vdW and 0.29 (25%) in RPBE. In rev-vdW-DF2, all of them were too strong. RPBE's error is mostly that of NH₃ and two alkanes, which it binds too weakly or not at all. In rev-vdW-DF2, 7 differences between them of over 0.2 eV (0.61 on average) were 25% off, and 100% had the right sign. So rev-vdW-DF2 missed our pass mark (0.2 eV and 25%, with differences under 50% off and 85% right in sign). Trends between faces are barely tested. No measured case had a halogen, a precursor or a large ligand, or was on Mo or a compound.", "In all 26 whole reactions that were checked against tabulated enthalpies (of metal halides, carbonyls and RuO₄), all four methods put the way from the gaseous precursor to the film too far uphill, by a mean 1.6 to 1.9 eV a molecule (47% to 57% of the mean size). Their spread doesn't show this error, and how it's shared among the steps is unknown.", "That check is of clean faces. Among spectators only two values were checked, water's binding among O on Ru and CO's barrier to burning among O on Rh (with 0.44 of a layer, against the measured 0.5), and the mean absolute error was 0.18 eV (20% of the mean size) in rev-vdW-DF2, 0.33 (37%) in r²SCAN+rVV10, 0.18 (21%) in optB88-vdW and 0.27 (30%) in RPBE. These are too few for a pass.", "A lower arrangement may exist. A fragment that is no step's reactant has seldom had such a start.", "Of 161 random states and tops on covered faces, a search twice as long from another seed found one lower by over 0.1 eV for 29 (18%), by 1.12 eV at most, and only a higher one for 25. It found one for 1 of the 2 that had none.", "In 14 random cases with no spin in the narrower cells, VASP's r²SCAN+rVV10 gave the saddles' heights over their two ends within 0.008 eV of this program's on average (1.0% of their mean size), and 0.04 eV at worst."], "search": "The learned potential PET-MAD relaxed 64 starts, and then 48 changes to the lowest. One more had DFT's state on the clean face, held while the spectators settled. Some were set aside, as a spectator rose out of contact with the slab (1 start). Another learned potential relaxed the lowest again. DFT relaxed 5 of the proposed structures.", "reaction": "Ir(solid) + 3 CH4(g) → Ir(CH2CHCH2)* + 3.5 H2(g)", "its_energy_eV": {"covered": {"rev-vdW-DF2": 2.12, "r²SCAN+rVV10": 2.3, "optB88-vdW": 2.06, "RPBE": 3.01, "range": "0.95 eV, 40% of their mean size (0.24 eV without RPBE)", "signs": "agree"}, "clean": {"rev-vdW-DF2": 2.35, "r²SCAN+rVV10": 2.5, "optB88-vdW": 2.36, "RPBE": 3.1}}, "rise_from_the_clean_face_eV": {"rev-vdW-DF2": -0.24, "r²SCAN+rVV10": -0.2, "optB88-vdW": -0.29, "RPBE": -0.09, "range": "0.20 eV, 98% of their mean size (0.09 eV without RPBE)", "signs": "agree"}, "in_rev-vdW-DF2": {"bonded": "Ir to 4 Ir and 2 Si", "bonded_on_the_clean_face": "Ir to 4 Ir and 2 Si", "bonds_to_the_slab_Å": {"Ir1–Si(s)": [2.27, 2.49], "Ir1–Ir(s)": [2.75, 2.75, 2.87, 2.91]}, "own_bonds_Å": {"Ir1–C2": 2.18, "C2–H3": 1.09, "C2–H4": 1.09, "Ir1–C5": 2.16, "C2–C5": 1.43, "C5–H6": 1.09, "Ir1–C7": 2.2, "C5–C7": 1.43, "C7–H8": 1.09, "C7–H9": 1.09}, "bader_charge_e": -0.39, "bader_charges_e": {"Ir1": -0.39, "C2": -0.12, "H3": 0.06, "H4": 0.06, "C5": -0.06, "H6": 0.06, "C7": -0.12, "H8": 0.06, "H9": 0.06}, "work_function_eV": {"the_layer_alone": 5.69, "with_it": 5.33}, "wavenumbers_cm-1": "69 98 110 119 140 144 359 374 395 554 760 784 908 931 935 965 1000 1164 1204 1370 1446 1453 3021 3029 3069 3119 3120", "to_the_nearest_spectators_Å": ["H9–Cl(l) 2.77", "H3–Cl(l) 2.89", "H8–Cl(l) 3.19"], "structure_Å": "Ir1 0.00 0.00 0.69; C2 -0.45 -1.05 2.54; H3 -1.45 -1.46 2.67; H4 0.37 -1.77 2.65; C5 -0.21 0.33 2.81; H6 -1.02 0.99 3.12; C7 1.06 0.84 2.42; H8 1.22 1.92 2.43; H9 1.96 0.22 2.55; Si(s) 0.09 -0.04 -1.80; Ir(s) 0.77 -2.25 -0.93; Ir(s) 0.25 2.32 -1.05; Ir(s) 2.33 0.35 -0.72; Ir(s) -1.88 -1.28 -0.87; Si(s) -1.79 1.20 -0.02; Cl(l) 3.42 -2.08 2.10; Cl(l) -4.28 -1.37 2.08; Cl(l) -0.48 4.59 2.08"}, "run_times": ["a search for a fragment's layers with the learned potential PET-MAD (120 atoms): 4,595 s on 16 vCPUs (AMD EPYC).", "anneals by molecular dynamics, and relaxations with a learned potential, and not DFT (100 atoms): 100 s on one shared H100.", "relaxations with a learned potential, and not DFT, 2 runs (100 to 109 atoms): 1 to 2 s each on one shared H100.", "rev-vdW-DF2 relaxation of a slab in our DFT code, 9 runs (100 to 109 atoms): 99 to 849 s each on 16 vCPUs (AMD EPYC, Intel Xeon).", "rev-vdW-DF2 single point on a slab in our DFT code, with a search for lower electronic states, 4 runs (100 to 109 atoms): 38 to 488 s each on 16 vCPUs (AMD EPYC, Intel Xeon).", "a search for a fragment's poses with the learned potential PET-MAD (105 atoms): 576 s on 16 vCPUs (AMD EPYC).", "a search for a fragment's poses among spectators with the learned potential PET-MAD (109 atoms): 301 s on 16 vCPUs (AMD EPYC).", "a search for spectators' places around a held fragment with the learned potential PET-MAD (109 atoms): 140 s on 16 vCPUs (AMD EPYC).", "r²SCAN+rVV10 single point on a slab in our DFT code, with a search for lower electronic states, 2 runs (100 to 109 atoms): 220 to 235 s each on 16 vCPUs (AMD EPYC, Intel Xeon).", "optB88-vdW single point on a slab in our DFT code, with a search for lower electronic states, 2 runs (100 to 109 atoms): 58 to 59 s each on 16 vCPUs (AMD EPYC).", "RPBE single point on a slab in our DFT code, with a search for lower electronic states, 2 runs (100 to 109 atoms): 24 to 43 s each on 16 vCPUs (AMD EPYC).", "rev-vdW-DF2 force constants of an adsorbate by finite differences in our DFT code, 2 runs (109 atoms): 554 to 1,133 s each on 16 vCPUs (AMD EPYC, Intel Xeon)."]}